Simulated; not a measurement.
{"formula": "CsNaCdS2", "space_group": "I-4m2", "property": "relaxed structure and formation energy", "method": {"name": "r²SCAN+rVV10", "program": "dft"}, "notes": ["A learned potential took the relaxation's first steps, and DFT finished it. No distortion of lower symmetry was looked for, except any that an order of spins or orbitals brings, so the crystal may be unstable against one.", "The hull is built from a list of measured and predicted phases of these elements, in the same method. Most of those were relaxed by a learned potential and then loosely by DFT, which in a few left the potential's cell as it was.", "The formation energy is relative to bcc Cs, bcc Na, hcp Cd and orthorhombic S₈.", "Our list of phases has no other structure of this formula, so none was compared.", "The gap in r²SCAN+rVV10 is typically 20 to 30% too narrow, by our tests."], "values": {"formation_energy_eV_per_atom": -1.167, "energy_above_hull_meV_per_atom": 2, "cohesive_energy_eV_per_atom": 3.05, "band_gap_eV": 2.21, "gap_is_direct": true, "least_direct_gap_eV": 2.21, "density_g_per_cm3": 4.05, "volume_Å3_per_atom": 27.28, "magnetic_order": "none", "dimensions_of_bonding": 3, "is_polar": false, "nearest_neighbours_Å": {"Cd–S": 2.63, "Na–S": 2.63, "Cs–S": 3.74}, "neighbours": {"Cs": "8 S at 3.74 Å [CsS₈ cube]", "Na": "4 S at 2.63 Å and 4 Cd at 3.11 Å [NaS₄ tetrahedron]", "Cd": "4 S at 2.63 Å and 4 Na at 3.11 Å [CdS₄ tetrahedron]", "S": "2 Na at 2.63 Å, 2 Cd at 2.63 Å and 4 Cs at 3.74 Å"}, "lowest_mixture_of_other_formulas": [{"formula": "Cs2Cd3S4", "space_group": "Ibam", "share_of_atoms": 0.45, "formation_energy_eV_per_atom": -1.071, "structure_is_by_analogy": true}, {"formula": "Na2S", "space_group": "Fm-3m", "share_of_atoms": 0.3, "formation_energy_eV_per_atom": -1.271, "structure_is_from": "the Materials Project"}, {"formula": "Cs2CdS2", "space_group": "Ibam", "share_of_atoms": 0.25, "formation_energy_eV_per_atom": -1.222, "structure_is_from": "OQMD"}], "energy_above_that_mixture_meV_per_atom": 2}, "structure": {"cell": {"a": 4.395, "c": 14.125}, "sites": [["Cs", "2a", 0, 0, 0], ["Na", "2c", 0, 0.5, 0.25], ["Cd", "2d", 0, 0.5, 0.75], ["S", "4e", 0, 0, 0.3529]], "relaxed_in": "r²SCAN+rVV10", "before_relaxation": {"source": "a calculated one from the Open Quantum Materials Database", "space_group": "I-4m2", "cell": {"a": 4.463, "c": 14.418}, "sites": [["Cs", "2a", 0, 0, 0], ["Na", "2c", 0, 0.5, 0.25], ["Cd", "2d", 0, 0.5, 0.75], ["S", "4e", 0, 0, 0.3511]]}}, "notes_on_the_results": {"notes": ["Through its 4 S, Na shares edges with 4 Cd, and corners with 4 Na (Na–S–Na 113°). Through its 4 S, Cd shares edges with 4 Na, and corners with 4 Cd (Cd–S–Cd 113°). That count leaves out Cs.", "The relaxed crystal is itself among the listed phases, one from OQMD.", "No moments survive from a start with parallel spins.", "The band gap is direct, at Γ."], "on_the_method": {"known_error": "On compounds with a large volume per atom in our tests, it missed measured formation enthalpies by 0.06 eV per atom and volumes by 1.7% on average. Its competing phases and elements may have used any of our builds. Put on one zero, their energies agreed within 0.13 meV per atom in nine of ten, but about one magnetic run in fifty ended in another state."}}, "run_times": {"relaxation_and_ground_state": ["The learned potential PET-MAD, first guess at the structure, which DFT may not use (5 atoms): 12 s on 4 vCPUs (Intel Xeon).", "r²SCAN+rVV10 single point, 2 runs (5 atoms): 12 s (288 k-points) and 13 s (75 k-points, spin-polarised) on 4 vCPUs (Intel Xeon).", "r²SCAN+rVV10 relaxation (5 atoms, 75 k-points, 5 steps): 12 s on 4 vCPUs (Intel Xeon).", "r²SCAN+rVV10 single point with band energies, 2 runs (5 atoms, 64 k-points): 7 s (bands at 3 k-points) and 12 s (bands at 54 k-points) on 4 vCPUs (Intel Xeon).", "Together these used 4.5 vCPU-minutes."]}}